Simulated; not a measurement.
{"material": "amorphous Sb₃₂Ge₇Se₆₁", "nominal_atomic_percent": {"Ge": 7.0, "Sb": 32.0, "Se": 61.0}, "how_its_cells_were_made": "A learned potential (a NEP) cooled 6 melts of about 100 atoms (starting temperature 1200 K) at 0.7 K/ps, under 0.3 GPa, and another, PET-MAD, annealed them. VASP, in r²SCAN+rVV10 without spin, then relaxed each glass's atoms and volume at 0 K. The melts were cooled under a load, which was chosen to bring six trial glasses near their measured densities. So fast a quench leaves more disorder than a real glass has, and the composition may really crystallise or unmix.", "cell": "Number 4 of 6. One cell's values scatter about the glass's.", "atoms_in_the_cell": {"Ge": 7, "Sb": 32, "Se": 61}, "structure": {"method": "A learned potential's quench, last relaxed in r²SCAN+rVV10 by our DFT code.", "cubic_cell_side_angstrom": 14.508, "positions_angstrom": {"Ge": [[0.09, 0.93, 10.97], [0.65, 6.68, 8.43], [11.07, 11.08, 2.46], [2.53, 6.62, 14.31], [0.86, 8.47, 11.55], [12.9, 3.97, 9.44], [5.76, 7.39, 1.42]], "Sb": [[10.76, 6.48, 1.93], [13.42, 3.79, 14.49], [10.68, 0.4, 9.41], [14.23, 12.98, 13.78], [6.33, 3.84, 10.92], [4.3, 0.55, 2.85], [10.18, 2.87, 11.6], [1.04, 2.57, 4.26], [7.92, 3.95, 4.25], [6.23, 14.46, 8.28], [8.8, 0.2, 4.89], [5.99, 11.16, 6.69], [0.07, 0.05, 7.2], [6.52, 1.35, 14.16], [10.73, 2.39, 2.34], [6.09, 12.13, 12.05], [12.44, 9.76, 5.32], [8.74, 10.51, 9.54], [10.93, 12.02, 13.2], [12.91, 11.61, 8.71], [3.15, 3.26, 14.28], [5.82, 3.88, 6.99], [2.66, 11.01, 10.12], [2.13, 3.41, 7.67], [6.37, 7.83, 4.74], [9.67, 8.39, 13.52], [8.43, 6.5, 7.85], [13.99, 13.65, 3.18], [5.13, 11.2, 2.88], [1.06, 7.72, 4.69], [0.76, 9.88, 1.53], [6.14, 8.15, 12.23]], "Se": [[13.21, 1.34, 4.38], [5.84, 6.36, 7.92], [4.8, 14.02, 0.51], [1.2, 0.49, 13.0], [6.78, 10.22, 13.69], [12.68, 10.02, 1.06], [4.4, 2.53, 8.7], [1.23, 8.59, 7.14], [13.02, 7.26, 4.68], [5.24, 5.95, 3.24], [11.36, 2.26, 13.93], [5.14, 1.68, 11.96], [3.52, 5.34, 12.63], [12.77, 14.24, 1.02], [0.33, 11.94, 6.95], [9.19, 12.82, 11.45], [11.24, 6.29, 13.94], [6.96, 6.48, 14.13], [0.4, 7.46, 13.66], [3.35, 12.85, 3.81], [3.81, 8.51, 0.54], [2.59, 5.55, 9.09], [11.67, 12.73, 4.07], [10.03, 2.65, 5.13], [0.31, 10.77, 11.32], [3.5, 12.03, 12.29], [1.57, 12.29, 0.96], [11.79, 9.46, 7.84], [7.3, 8.83, 2.48], [2.19, 0.79, 5.8], [11.44, 13.38, 7.43], [8.15, 12.52, 7.69], [12.1, 2.21, 8.11], [8.26, 0.87, 2.48], [12.66, 4.52, 2.33], [11.24, 5.07, 10.75], [0.1, 3.32, 10.99], [11.44, 9.7, 12.11], [13.54, 5.2, 7.46], [2.03, 4.99, 1.44], [9.39, 11.51, 0.82], [4.26, 13.01, 7.51], [7.1, 11.97, 4.45], [1.57, 14.49, 9.39], [3.04, 8.43, 10.73], [8.2, 3.9, 12.78], [10.14, 9.56, 4.05], [0.96, 10.27, 4.07], [8.96, 6.15, 5.22], [8.99, 4.4, 1.84], [13.78, 7.33, 10.23], [8.53, 7.68, 11.21], [3.43, 4.31, 5.61], [6.13, 10.45, 10.04], [8.33, 9.02, 7.25], [12.52, 14.3, 11.19], [6.48, 0.97, 5.86], [5.42, 3.24, 1.06], [7.86, 3.07, 9.0], [1.87, 1.4, 2.08], [4.27, 9.54, 4.72]]}}, "density": {"method": "The volume that VASP's r²SCAN+rVV10 gave after the learned potential's quench.", "known_error": "It was about 4% under the measured density in 32 chalcogenide glasses and films.", "g_per_cm3": 5.01}, "thermal_conductivity": {"method": "Calculated by the harmonic theory of Allen and Feldman, in r²SCAN+rVV10 without spin, by our plane-wave PAW DFT code. That relaxed the cell's atoms again at its volume, to 0.003 eV/Å, and found its force constants by perturbation theory, at 300 eV and Γ. They were interpolated to 4×4×4 wavevectors, with the long-ranged forces of the Born charges. A mode's diffusivity sums its couplings to the others by the heat flux, and we gave that sum's delta function a Gaussian's standard deviation of 0.34 meV, which is four spacings of the lower half of the modes. The modes have Bose–Einstein statistics, and the structure is frozen at every temperature. Anharmonicity, the long free paths of sound waves, any electrons' heat and a film's interfaces are left out.", "known_error": "It usually reads low, and it failed its check on changes. For about 35 chalcogenide glasses and films at room temperature, it gave a median of about 0.75 of the measured value, and 0.6 to 1.15 for eight in ten. Most bulk selenides read about 0.7, as did Ge₂Sb₂Te₅, the best-measured film, while one laboratory's films and two Te-rich glasses mostly read high. It followed the changes among bulk Ge–Ga–Se glasses, but among like tellurides it did worse than assuming none. Other temperatures are unchecked, and many such glasses soften or crystallise below 600 K.", "cautions": ["Some of these results are doubtful; see the notes after them."], "at_300_k_w_per_m_k": 0.168, "along_x_y_and_z_at_300_k_w_per_m_k": [0.136, 0.17, 0.199], "by_temperature_w_per_m_k": {"100 K": 0.151, "150 K": 0.161, "200 K": 0.165, "250 K": 0.167, "300 K": 0.168, "400 K": 0.169, "500 K": 0.17, "600 K": 0.17}, "notes_on_the_results": {"cautions": ["In this cell, some interpolated modes away from Γ are imaginary, and are left out."]}}, "dielectric_response": {"method": "Perturbation theory in r²SCAN+rVV10 by our DFT code, on one shifted k-point, with the ions' part from the harmonic modes at Γ. One soft mode can dominate that part in a cell.", "known_error": "These weren't checked against measurements, and defect levels in a quenched cell's gap can inflate them. In 99 chalcogenide cells the electronic constant was a median 6% above that of a method in VASP, and the static one 9%. In this cell, the program warned that the k-points may be too few for this response.", "electronic_dielectric_constant": 9.89, "static_dielectric_constant": 23.8, "mean_born_charges_e": {"Ge": 2.68, "Sb": 2.89, "Se": -1.82}}, "run_times": ["r²SCAN+rVV10 relaxation, perturbation theory with a field and Allen–Feldman sums in our DFT code (100 atoms): 1,118 s on 16 vCPUs (AMD EPYC)."]}